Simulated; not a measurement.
{"formula": "Ta4Co5Sb5", "space_group": "I-4", "property": "electric field gradients and quadrupole couplings", "method": {"name": "r²SCAN", "program": "dft", "known_error": "In our tests on 74 crystals, 83 quadrupole couplings of various elements lay typically 10% from the measured ones, and within 25% four times in five, though small ones can be far off."}, "notes": ["The gradients are for atoms at rest. Vzz is the tensor's principal value of largest size. A coupling is the size of eQVzz/h, for the isotope's tabulated quadrupole moment Q (Stone, IAEA, INDC(NDS)-0833, 2021). A site's number counts its element's sites in the structure's order.", "Spin–orbit coupling is left out, which can move the gradients at and beside Ta and Sb. In our tests it moved some heavy elements' by next to nothing, and Bi's in Bi₂Se₃ by over half.", "The remaining notes are on the crystal's structure and ground state.", "The gap in r²SCAN is typically 20 to 30% too narrow, by our tests."], "caution": "Some of these results are doubtful; see the notes after them.", "values": {"sites": {"Ta": {"Vzz_1e21_V_per_m2": -2.67, "asymmetry": 0.55, "isotope": "181Ta", "quadrupole_coupling_size_MHz": 205, "highest_NQR_line_MHz": 42.5}, "Co1": {"Vzz_1e21_V_per_m2": -0.85, "asymmetry": 0.0, "isotope": "59Co", "quadrupole_coupling_size_MHz": 8.6, "highest_NQR_line_MHz": 1.84}, "Co2": {"Vzz_1e21_V_per_m2": -2.58, "asymmetry": 0.17, "isotope": "59Co", "quadrupole_coupling_size_MHz": 26.2, "highest_NQR_line_MHz": 5.59}, "Sb1": {"Vzz_1e21_V_per_m2": 5.55, "asymmetry": 0.0, "Vzz_axis": "along c", "isotope": "121Sb", "quadrupole_coupling_size_MHz": 72.9, "highest_NQR_line_MHz": 21.9}, "Sb2": {"Vzz_1e21_V_per_m2": -7.99, "asymmetry": 0.82, "Vzz_axis": "at 82° to its shortest bond (to Co)", "isotope": "121Sb", "quadrupole_coupling_size_MHz": 105, "highest_NQR_line_MHz": 28.6}}}, "structure": {"cell": {"a": 9.262, "c": 5.913}, "sites": [["Ta", "8g", 0.0965, 0.199, 0.2546], ["Co", "2a", 0, 0, 0], ["Co", "8g", 0.1081, 0.7133, 0.4781], ["Sb", "2c", 0, 0.5, 0.25], ["Sb", "8g", 0.0913, 0.2177, 0.7556]], "relaxed_in": "r²SCAN", "starting_structure": "a calculated one from the Open Quantum Materials Database"}, "ground_state": {"method": "r²SCAN", "program": "dft", "energy_above_hull_meV_per_atom": 0, "magnetic_order": "none"}, "notes_on_the_results": {"notes": ["By Löwdin's projections, Sb1's p orbital along the axis of Vzz holds 1.23 electrons, and the two across it 1.23 each on average; Sb2's p orbital along the axis of Vzz holds 1.26 electrons, and the two across it 1.19 each on average. These counts move charge from anions to cations, so they compare only between sites with like neighbours, and to about 0.03 electron. In our tests an imbalance of under 0.2 electron followed the gradient poorly.", "Where the asymmetry is near 1, Vzz's sign and axis say little."]}, "run_times": {"this_property": ["r²SCAN single point with electric field gradients (14 atoms, 160 k-points): 37 s on 4 vCPUs (AMD EPYC).", "r²SCAN single point (14 atoms, 160 k-points): 44 s on 4 vCPUs (AMD EPYC).", "Together these used 5.4 vCPU-minutes."]}}